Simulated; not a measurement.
{"what": "One F atom of 5 eV hits bare Si(100), with buckled dimers (p(2×2)), after adding 13.5 F per nm², along the normal, as an ion from a plasma would", "aimed_at": "point 1 of an evenly scattered sequence", "series": "Other records change one of the energy, the projectile, the angle, the aim and the surface.", "method": "Born–Oppenheimer dynamics on r²SCAN forces from plane-wave PAW DFT in VASP, at a cutoff of 400 eV, with the PAW files Si_GW, H_GW and F_GW_new, the Γ point, Gaussian smearing of 0.08 eV and no dipole correction. Our script moved the atoms by velocity Verlet, with a varying time step. The slab was relaxed in r²SCAN, to forces of 0.04 eV/Å, and starts at rest, with no thermal or zero-point motion. The F arrives as a neutral atom with 5 eV far from the surface, and stands for an ion that has been neutralised on its way in. It starts spin-polarised, and the total spin is free to change. The atoms at the slab's back are on weak springs, with friction and a mass of at least 16 daltons, so that they take up the shock as a deep solid would. Atoms over 6.1 Å to the side of the first contact have a weaker friction, which takes up what would have spread sideways, unless the projectile has touched them or they're off their sites. Spin-polarised states are tried as atoms come loose. They're also tried every 70 steps while a bond is broken. From 60 fs on, up to 32 more trials come every four steps while a recoil of B, C, N, O, S, Se, Mo or W that has been torn from its bonds has no moment, or has come back with a high spin (when a lower one is tried), and up to 20 of them every ten steps while a bond is broken and there's no spin. A torn recoil counts as loose. If a trial's state is lower, and the atom or group that gains the moment is loose, that gets the difference back as motion, having been pulled back by too high a state. Otherwise the difference is lost. Whatever comes clear of the slab is taken out of the cell, and its energy is corrected for the rest of its way by calculating it and the slab apart. The run ends 60 fs after the last atom had 1 eV or was on its way out, or at a limit of time or steps. It goes on for up to 510 fs after the hardest collision while a halogen, or a projectile heavier than He, is driven in and most of the energy is potential, since it may then rebound. If a bond has changed, an atom other than H is over 2 Å from its place, or the slab has gained or lost an atom, it's then relaxed with its back held, which is a sudden quench. In the energy's account and the table of steps, what can't get away counts as it was when taken out.", "surface": "The slab was cut from the bulk crystal, with 7 atomic layers and an H-capped back. The lowest 2 layers and their H are held. The p(2×2) buckling stands in for the real face's closely related c(4×2). The modified layer is the lowest of 15,369 structures that a search on learned potentials tried, of which r²SCAN+rVV10 in our DFT code relaxed and ranked the best. It needn't be the form that a plasma leaves. For this impact it was repeated sideways, to 2 times the area. The cell is Si₁₁₂F₃₂H₃₂, over 236 Å², and 10.9 Å thick. Here only 64 atoms count as its back, and the rest are free. Before the impact, as judged by distance, 32 of the cell's 32 F atoms are already bonded to the host (as 4 SiF, 8 SiF₂ and 4 SiF₃).", "known_errors": "This is one trajectory, and no yield or mean. The first collision changes smoothly with the aim and the energy, but what leaves and what damage stays can change wholly with a shift of a few tenths of an Å, as a real surface's vibrations would bring. The surface is undamaged, where one under a plasma is soon disordered. The electrons stay in their ground state, so an ion's neutralisation energy and any heating of the electrons are left out. Along the part of its path that lies no more than 1 Å outside the slab, Lindhard and Scharff's formula puts the projectile's loss to them at 0.3 eV (5% of its energy), which is only a rough guide for so slow an atom. The usual cells' sizes and frictions were tested with the learned potential NEP89 and a ZBL repulsion, on 780 impacts of Ar at 25 to 75 eV on 13 surfaces, against cells of about 800 to 1,500 atoms, which for the amorphous ones were wider but no deeper. The projectile's fate was the same in 97%, and the energy that it kept differed by a mean 0.4% of the impact's. Where either cell lost an atom off its top, both lost as many in about 70%. The counts of broken bonds differed by 28% of their mean. This sort of impact hasn't been checked against measurements.", "doubts": ["Some of these results are doubtful; see the notes after them."], "depths": "Depths count down from the host's top, which is the highest atom of its own elements in the slab at rest, outside any loose molecule, and are negative above that. Bonds are judged by distance.", "first_atoms_near_the_line_of_flight_in_r²SCAN": [{"atom": "F", "depth_Å": -0.98, "off_the_line_by_Å": 0.72, "bonded_to": "1 Si", "its_shortest_bond_Å": 1.6, "Bader_charge_e": -0.84}, {"atom": "Si", "depth_Å": 0.19, "off_the_line_by_Å": 1.81, "bonded_to": "3 Si and 1 F", "its_shortest_bond_Å": 1.6, "Bader_charge_e": 0.87}, {"atom": "F", "depth_Å": 0.81, "off_the_line_by_Å": 1.44, "bonded_to": "1 Si", "its_shortest_bond_Å": 1.62, "Bader_charge_e": -0.86}, {"atom": "Si", "depth_Å": 2.35, "off_the_line_by_Å": 1.8, "bonded_to": "4 Si", "its_shortest_bond_Å": 2.33}], "outcome_in_r²SCAN": "The F is reflected, but skims along the surface with 1.03 eV, and its motion along the normal is 0.25 eV short of getting away. It was taken out before it met the surface again, so its fate is open. Nothing else leaves within 309 fs. No bond is left broken or new.", "the_trajectory_in_r²SCAN": {"fs": 309, "steps": 130, "the_projectile's_greatest_depth_Å": -1.75, "its_closest_approaches_Å": {"F": 1.48, "Si": 2.98}, "what_came_clear": [{"what": "F", "through": "the top", "clear_after_fs": 250, "lacks_along_the_normal_to_get_away_eV": 0.25, "kinetic_energy_sideways_eV": 1.03, "cost_of_the_rest_of_its_way_when_taken_out_eV": 0.32}], "greatest_kinetic_energy_of_one_of_the_slab's_atoms_eV": {"Si": {"in_the_trajectory": 1.74, "from_a_head-on_collision_of_two_free_atoms": 4.81}, "F": {"in_the_trajectory": 1.2, "from_a_head-on_collision_of_two_free_atoms": 5.0}}, "where_the_energy_is_at_the_end_eV": {"the_motion_of_all_that_left": 1.1, "the_motion_of_all_that_stayed": 1.7, "potential_energy": 1.51, "taken_up_by_friction": 0.85, "lost_by_the_total's_error": -0.19}, "some_steps": {"columns": ["fs", "the projectile's depth, Å", "its kinetic energy, eV", "its nearest atom, Å", "the slab's kinetic energy, eV", "the potential energy, eV"], "rows": [[1.2, -3.74, 5.21, "F 2.85", 0.0, -0.21], [9.9, -3.11, 5.13, "F 2.25", 0.0, -0.16], [18.6, -2.49, 4.32, "F 1.70", 0.04, 0.67], [25.3, -2.12, 2.0, "F 1.48", 0.66, 2.38], [32.2, -1.93, 1.41, "F 1.65", 1.82, 1.82], [47.4, -1.81, 1.79, "F 2.22", 1.73, 1.53], [62.3, -1.75, 1.5, "F 2.05", 1.62, 1.9], [81.0, -1.79, 1.1, "F 1.96", 1.59, 2.36], [117.4, -2.08, 1.21, "F 2.67", 1.76, 2.1], [153.3, -2.31, 1.22, "F 2.70", 1.96, 1.85], [208.9, -2.63, 1.06, "F 2.40", 1.86, 1.88], [246.8, -2.98, 1.11, "F 3.05", 1.61, 1.89], [287.6, null, null, null, 1.82, 1.52]]}}, "the_hardest_collision": {"about": "The step with the greatest force on the projectile, before anything had left. Its potential energy counts from the slab at rest and the projectile far away, and is a single point in each method on r²SCAN's structures. ", "fs": 25.3, "depth_Å": -2.12, "nearest_atom": "F", "distance_Å": 1.48, "r²SCAN_force_eV_per_Å": 11.4, "the_projectile's_kinetic_energy_eV": 2.0, "potential_energy_eV": {"r²SCAN": 2.38, "r²SCAN+rVV10": 2.32, "PBEsol": 1.97, "RPBE": 2.54}, "the_methods'_spread": "0.57 eV, which is 11% of the impact's energy"}, "starting_structure": {"about": "36 atoms at and beneath the first contact, relaxed in r²SCAN. All places are in Cartesian Å, with x and y from the aim, and z from the host's top. The line of flight crosses x = y = 0 at z = 2.95.", "cell": [[10.872, 10.872, 0.0], [-10.872, 10.872, 0.0], [0.0, 0.0, 24.9]], "r²SCAN_gap_on_these_k-points_eV": 1.62, "atoms": ["F 0.38 0.60 0.98", "F -2.54 -1.67 0.95", "F 3.35 3.50 0.78", "F 3.62 0.01 0.70", "F 1.20 4.84 0.59", "F 1.09 -2.90 0.53", "F -4.49 2.67 0.50", "F -1.41 4.64 0.39", "F 4.21 -2.55 0.37", "F -4.62 -0.41 0.35", "Si 1.97 3.58 0.00", "Si 1.03 1.49 -0.19", "Si -3.22 -0.88 -0.23", "F -2.96 -4.29 -0.22", "F -2.40 0.46 -0.53", "F 3.19 -4.66 -0.55", "Si 3.11 0.36 -0.78", "F -0.44 -1.37 -0.81", "Si -1.97 -5.40 -0.85", "Si 0.69 -2.52 -0.96", "Si -4.84 2.99 -1.02", "Si 4.85 1.30 -2.12", "Si -0.44 -4.18 -2.14", "Si 2.34 -1.38 -2.16", "Si -3.13 4.01 -2.23", "Si -3.62 -1.88 -2.29", "Si 0.19 1.79 -2.35", "Si 1.89 3.54 -2.37", "Si -4.59 -0.07 -3.47", "Si -1.69 2.68 -3.48", "Si -1.81 -2.81 -3.51", "Si 3.74 -2.72 -3.51", "Si 1.02 -0.02 -3.59", "Si 3.64 2.65 -3.61", "Si -0.45 -1.38 -4.83", "Si 2.35 1.28 -5.00"]}, "notes_on_the_results": {"doubts": ["The total energy rose by up to 0.19 eV (4% of the impact's energy).", "The F that was too slow to get away along the normal was taken out all the same, so the slab afterwards lacks it."]}, "run_times": ["r²SCAN relaxation in VASP (176 atoms): 3,871 s on 32 vCPUs (AMD EPYC).", "single points of a free atom or molecule in VASP, in several spin states (r²SCAN) (1 atoms): 80 s on 16 vCPUs (AMD EPYC).", "a leg of a r²SCAN trajectory in VASP, 13 runs (177 atoms): 1,533 to 11,996 s each on 32 vCPUs (AMD EPYC, Intel Xeon).", "single points in VASP (r²SCAN, r²SCAN+rVV10, PBEsol, RPBE), 2 runs (176 to 177 atoms): 600 to 862 s each on 32 vCPUs (AMD EPYC).", "single points of a free atom or molecule in VASP, in several spin states (r²SCAN, r²SCAN+rVV10, PBEsol, RPBE) (1 atoms): 267 s on 16 vCPUs (AMD EPYC).", "r²SCAN single point in VASP, with Bader's charges by critic2 (176 atoms): 1,008 s on 32 vCPUs (AMD EPYC)."]}